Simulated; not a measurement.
{"formula": "C26H32N2", "space_group": "P-1", "property": "band gap", "method": {"name": "HSE06, without phonons or spin–orbit coupling, but for the values that name the coupling", "program": "dft", "known_error": ""}, "notes": ["Coordinates of k are in the reciprocal axes of the conventional cell."], "values": {"band_gap_eV": 2.54, "gap_type": "indirect", "valence_top_at": "zone-boundary point k = (0.5, 0, −0.5)", "conduction_bottom_at": "zone-boundary point k = (0.5, −0.5, 0)", "least_direct_gap_eV": 2.69, "least_direct_gap_at": "zone-boundary point k = (0, 0.5, −0.5)", "band_gap_with_spin_orbit_eV": 2.54}, "structure": {"cell": {"a": 7.413, "b": 7.858, "c": 8.997, "alpha": 102.52, "beta": 103.04, "gamma": 97.11}, "sites": [["C", "2i", 0.014, 0.2669, 0.2022], ["C", "2i", 0.0141, 0.4653, 0.2501], ["C", "2i", 0.1638, 0.5839, 0.2077], ["C", "2i", 0.198, 0.1316, 0.6697], ["C", "2i", 0.2048, 0.2128, 0.253], ["C", "2i", 0.2448, 0.175, 0.831], ["C", "2i", 0.2805, 0.0018, 0.5864], ["C", "2i", 0.3639, 0.5817, 0.2993], ["C", "2i", 0.3749, 0.0911, 0.9183], ["C", "2i", 0.4078, 0.9195, 0.6661], ["C", "2i", 0.4162, 0.1304, 0.0839], ["C", "2i", 0.4565, 0.4377, 0.221], ["C", "2i", 0.4593, 0.9594, 0.8337], ["H", "2i", 0.0374, 0.7831, 0.9263], ["H", "2i", 0.0353, 0.5069, 0.3786], ["H", "2i", 0.0853, 0.8013, 0.7471], ["H", "2i", 0.1263, 0.5116, 0.8018], ["H", "2i", 0.0979, 0.1964, 0.6049], ["H", "2i", 0.1375, 0.72, 0.2337], ["H", "2i", 0.152, 0.5455, 0.0807], ["H", "2i", 0.183, 0.0683, 0.2306], ["H", "2i", 0.1824, 0.2725, 0.8975], ["H", "2i", 0.2435, 0.9682, 0.4587], ["H", "2i", 0.2639, 0.2659, 0.3812], ["H", "2i", 0.3611, 0.5682, 0.4175], ["H", "2i", 0.4095, 0.5651, 0.6957], ["H", "2i", 0.4557, 0.708, 0.3162], ["H", "2i", 0.4701, 0.8212, 0.6012], ["H", "2i", 0.4952, 0.4732, 0.1194], ["N", "2i", 0.3344, 0.2642, 0.1633]], "relaxed_in": "r²SCAN+rVV10", "starting_structure": "a measured one from the Crystallography Open Database"}, "ground_state": {"method": "r²SCAN+rVV10", "program": "dft", "energy_above_hull_meV_per_atom": 129, "band_gap_eV": 1.85, "magnetic_order": "none"}, "notes_on_the_results": {"notes": ["Spin–orbit coupling doesn't change the gap in r²SCAN on this structure, and so is taken not to change HSE06's."]}, "run_times": {"this_property": ["HSE06 single point with band energies (60 atoms, 18 k-points, bands at 7 k-points): 24 s on 16 vCPUs (AMD EPYC).", "r²SCAN single point, 2 runs (60 atoms): 4 s (18 k-points) and 15 s (96 k-points) on 16 vCPUs (AMD EPYC).", "r²SCAN single point with band energies, 3 runs (60 atoms, 18 k-points): from 6 s (bands at 15 k-points) to 15 s (bands at 38 k-points) on 16 vCPUs (AMD EPYC), summing to 34 s.", "r²SCAN+SOC single point with band energies (60 atoms, 18 k-points, with a search for the band edges over many further k-points): 22 s on 16 vCPUs (AMD EPYC).", "Together these used 26 vCPU-minutes.", "Of these, the runs added for a study of the band edges with spin–orbit coupling (methods run: r²SCAN, r²SCAN+SOC) used 20 vCPU-minutes.", "A calculation may also rest on runs that weren't added for it."]}}